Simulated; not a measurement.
{"formula": "CuNb2O6", "space_group": "C2/m", "property": "magnetic ordering temperature, exchange couplings and magnons", "method": {"name": "r²SCAN+U (U = 3 eV on Cu) fit to collinear orders' energies, with a classical Monte Carlo", "program": "The DFT code and UppASD 6.0.2", "known_error": "Our tests had too few crystals with such spins to give its error."}, "notes": ["The couplings are from the energies of collinear orders, with the relaxed crystal held. 20 runs were made, in cells of up to 36 atoms. The k-meshes have 24 to 48 points.", "The magnons are from linear spin-wave theory without anisotropy.", "Without a U, this fit gave KCuF₃ five times its measured temperature, so with spins on Cu its temperatures may be far too high.", "The Curie–Weiss temperature is much rougher than an ordering temperature, and can have the wrong sign where couplings compete.", "A coupling's neighbours are the number of such pairs that an atom of its first site has, on average.", "With the same couplings, quantum spins S would have mean-field and Curie–Weiss temperatures (S + 1)/S times as large as these classical ones.", "With a U the couplings and magnons may still be too strong. Classical spins order too low, which can hide that in the temperature.", "The remaining notes are on the crystal's structure and ground state.", "In our tests on ten oxides and oxychlorides of divalent Cu, the gap in r²SCAN with a U missed measured ones by 0.4 eV on average, and was from 1.0 too narrow to 0.4 too wide.", "r²SCAN+U can choose the wrong magnetic order, or give one to a crystal that really has none."], "structure": {"cell": {"a": 9.786, "b": 3.78, "c": 6.421, "beta": 113.42}, "sites": [["Cu", "2a", 0, 0, 0], ["Nb", "4i", 0.1844, 0, 0.6529], ["O", "4i", 0.0131, 0, 0.7142], ["O", "4i", 0.3044, 0, 0.4294], ["O", "4i", 0.3453, 0, 0.9136]], "relaxed_in": "r²SCAN+U (U = 3 eV on Cu)", "starting_structure": "a calculated one from the Open Quantum Materials Database"}, "values": {"neel_temperature_K": null, "mean_field_temperature_K": 19, "curie_weiss_temperature_K": -13, "model_keeps_the_order": true, "magnon_bandwidth_meV": 12, "fastest_magnon_speed_km_per_s": 7.8, "slowest_magnon_speed_km_per_s": 0.39, "mean_spins_with_what_they_induce_μB": {"Cu": 1.0}, "chief_couplings": [{"pair": "Cu–Cu", "distance_Å": 3.78, "neighbours": 2, "spins": "parallel", "J_meV": 0.52}, {"pair": "Cu–Cu", "distance_Å": 5.25, "neighbours": 4, "spins": "parallel", "J_meV": -0.07}, {"pair": "Cu–Cu", "distance_Å": 6.42, "neighbours": 2, "spins": "opposed", "J_meV": -1.8}, {"pair": "Cu–Cu", "distance_Å": 6.62, "neighbours": 4, "spins": "opposed", "J_meV": -0.1}, {"pair": "Cu–Cu", "distance_Å": 7.45, "neighbours": 4, "spins": "opposed", "J_meV": -0.03}, {"pair": "Cu–Cu", "distance_Å": 7.49, "neighbours": 4, "spins": "parallel", "J_meV": -0.02}]}, "ground_state": {"method": "r²SCAN+U", "program": "dft", "energy_above_hull_meV_per_atom": 48, "magnetic_order": "antiferromagnetic"}, "notes_on_the_results": {"notes": ["They are fitted to E = −Σ J e·e over pairs of unit vectors, so a positive J favours parallel spins. There are 7 couplings, out to 7.6 Å, which take in those of longer bonds. Of the couplings, 1 is too small to tell from none, and taken as none. The fit misses the energies by 0.01 meV per spin, where those energies span 4.7 meV per spin.", "All of one atom's couplings add up to: Cu +4.83 meV. In such a sum each counts as positive where it favours this order. In the model, parallel spins lie 4.1 meV per spin above this order, with the structure held.", "In the model this order is stable against every small turn, so no spiral, canting or other order lies lower.", "In a classical Monte Carlo (UppASD) it orders at 8.8 K, against 19 K in mean field. In one direction the order has next to no stiffness, so the Monte Carlo's figure depends much on the shape of the sample that was simulated, and isn't given as a value.", "The remaining notes are on the crystal's structure and ground state.", "The crystal lies 48 meV per atom above another structure of this formula, a measured one (COD 1006090) in space group P2_1/c."]}, "run_times": {"this_property": ["r²SCAN+U single point, 6 runs (18 atoms, 48 k-points, spin-polarised): 22 to 24 s each on 4 vCPUs (AMD EPYC), summing to 2.3 min.", "r²SCAN+U single point, 14 runs (spin-polarised): from 9 s (18 atoms, 48 k-points) to 26 s (36 atoms, 24 k-points) on 16 vCPUs (AMD EPYC), summing to 4.2 min.", "UppASD, classical Heisenberg Monte Carlo temperature scan with the model's ground state and spin waves (2 spins and 20 couplings per cell, supercells of some thousands of spins): 21 s on 16 vCPUs (AMD EPYC).", "Together these used 83 vCPU-minutes."]}}